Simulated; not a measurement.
{"material": "amorphous SiO₂/largely crystalline HfO₂ with an oxide layer of 75% Ac and 25% Y", "family": "dipole layers between amorphous silica and largely crystalline hafnia", "design": {"dopant": "Y", "codopant": "Ac", "share": 75}, "added_cations_1e14_per_cm2": {"Ac": 5.44, "Y": 1.81}, "method": "Learned potentials made this structure. NEP89 quenched the two films, and PET-MAD relaxed them, and then, with every mass set to 25 u, melted the middle of the stack at 5000 K, held it at 3200 K for 4.5 ps, cooled it to 1400 K in 9 ps and then to 100 K, and relaxed it. r²SCAN at 500 eV (PAW, Γ point, dipole correction) then relaxed it for up to 12 steps, towards 0.12 eV/Å. Atoms tagged 0 stayed where the potentials put them, and those tagged 2 moved as one body. The undoped stacks' and crystalline oxides' values were calculated beforehand in the DFT code, with the same PAW files. A threshold shift is the vacuum step of a blank, which is the same stack with a layer of HfO₂, less this stack's.", "check_against_measurements": "This method missed its check: for six elements, differences between mean shifts were 0.32 V off, where 0.25 was allowed and predicting no change gives 0.44. That supports a large change's direction, and not its size. The other quantities are unchecked. No measured shift was compared for Ac. Measured with Y alone, in other stacks: −0.14 V for 0.1 nm of its oxide, and −0.22 V for 0.7 nm (Zheng et al., IEEE Transactions on Electron Devices, 2022).", "limits": "There is no silicon channel, gate metal or fixed charge, and the layer was put at the interface by hand. The potentials have no explicit long-range electrostatics. PET-MAD's energies favour large dipoles more than r²SCAN's do, so it probably exaggerates differences between layers. The slab's free faces can set its gap. The melt's height is fixed by an assumed volume for each oxide, which the added thickness mostly repeats.", "note": "This is one small glass. Its step scatters from glass to glass by 0.6 to 1.2 V, depending on the layer, so only the mean of many is a prediction. A state's shares are as the DFT code divides it among the atoms, and another division would give other shares.", "zero_of_the_shifts": "The blank only adds HfO₂ to HfO₂, which should shift nothing, yet its vacuum step lies 0.26 ± 0.05 V from that of the stack with no layer, for an unknown cause. So the zero of these shifts is unsure by about that much, and those from the blank were mostly more negative than the measured ones.", "threshold_shift_of_all_cells_V": {"mean": -0.555, "standard_error": 0.07, "cells": 128, "mean_from_the_stack_with_no_layer": -0.291}, "r2SCAN": {"vacuum_step_hafnia_less_silica_eV": -1.081, "slab_gap_eV": 4.284, "highest_filled_state_shares": {"O": 0.95, "Si": 0.0, "Hf": 0.04, "Y": 0.0, "Ac": 0.01}, "lowest_empty_state_shares": {"O": 0.48, "Si": 0.02, "Hf": 0.41, "Y": 0.04, "Ac": 0.06}, "threshold_shift_V": -0.342, "largest_force_left_eV_per_angstrom": 0.126, "dopants": {"Ac": {"effective_coordination_number": 6.29, "oxygen_bond_angstrom": 2.567, "share_of_its_oxygens_on_Si": 0.47, "share_of_its_oxygens_on_Hf": 0.6}, "Y": {"effective_coordination_number": 4.51, "oxygen_bond_angstrom": 2.245, "share_of_its_oxygens_on_Si": 0.44, "share_of_its_oxygens_on_Hf": 0.78}}, "Si_O_Si_bridges": 39, "oxygens_on_one_Si": 18, "O_O_bonds": 0}, "structure_from_the_learned_potentials": {"cell_angstrom": [10.5, 10.5, 30.0], "elements": "O O Si O O O O O O Si Si O Si Si Si O O O Si O O O Si O O O Si Si O O Si O O O Si O Si O O Si O O O O O Si O Si O Si Si O O Si Si Si O O O O O Si O O O O Si Si O O O O Hf Hf O Hf O O Hf O Hf O O Hf Hf O Hf O Hf O O O O O O Hf O O O O O Hf O Hf O O Hf Hf O O Hf O O O O O O O O O Hf O O O O Hf O O Hf Hf Hf O O Hf O Hf Hf O O O O O Hf O Y O Ac O O O O O O O Ac Ac Ac O Ac O O Ac O Y", "tags": "10000100011111010100010000011110100100011101110110011100100100010010101011121212111122212122221111112211112121212221212212112212111122222222112211111111111111111111", "positions_angstrom": [[5.036, 4.546, 10.293], [2.27, 1.735, 8.528], [4.449, 5.534, 6.33], [8.019, 7.15, 5.337], [8.524, 3.012, 6.562], [8.743, 4.499, 11.105], [5.318, 6.712, 5.589], [0.569, 9.319, 8.778], [6.514, 10.289, 7.828], [2.805, 0.744, 9.721], [0.432, 2.536, 14.121], [5.928, 8.591, 9.964], [0.259, 1.08, 11.484], [9.901, 8.539, 15.524], [6.81, 8.898, 8.645], [9.374, 3.021, 14.084], [5.598, 1.404, 5.965], [8.338, 9.037, 9.281], [6.651, 0.181, 6.23], [6.735, 7.722, 7.535], [9.37, 0.597, 7.981], [4.356, 9.332, 11.972], [8.494, 4.187, 7.674], [1.124, 5.967, 8.453], [9.398, 8.479, 7.028], [2.342, 7.92, 7.306], [1.857, 1.486, 6.94], [9.839, 3.684, 10.29], [9.249, 4.068, 16.436], [0.691, 1.383, 15.212], [8.359, 3.902, 15.078], [7.057, 4.287, 8.375], [0.843, 1.979, 12.679], [2.818, 5.676, 6.236], [5.484, 4.293, 8.72], [3.613, 0.899, 13.439], [4.62, 2.615, 6.462], [8.17, 0.663, 5.793], [8.886, 5.684, 7.258], [5.582, 8.328, 11.522], [6.815, 8.396, 12.601], [5.078, 6.784, 11.754], [1.88, 10.378, 6.708], [0.431, 7.105, 10.788], [1.562, 0.414, 10.754], [1.269, 5.917, 10.067], [4.791, 5.529, 7.925], [4.532, 0.522, 12.167], [6.479, 0.378, 15.612], [1.972, 9.331, 7.941], [1.638, 6.504, 6.986], [9.87, 2.086, 10.631], [9.585, 8.44, 13.932], [4.118, 5.492, 11.297], [9.27, 1.555, 6.658], [6.573, 7.714, 5.915], [0.788, 4.426, 10.538], [0.367, 1.914, 6.381], [4.869, 4.063, 5.73], [7.093, 2.926, 15.399], [4.868, 2.918, 8.064], [9.285, 6.987, 6.376], [3.149, 9.836, 8.933], [7.883, 5.25, 14.369], [9.59, 3.572, 8.702], [6.321, 9.27, 5.443], [6.393, 1.82, 16.356], [9.541, 9.507, 8.284], [4.007, 1.154, 10.715], [3.066, 2.214, 6.143], [2.848, 6.114, 10.478], [0.346, 6.641, 5.985], [4.956, 4.686, 20.358], [8.385, 4.956, 20.405], [10.13, 0.401, 21.026], [3.17, 0.728, 23.125], [2.753, 0.406, 16.862], [8.42, 9.82, 22.647], [2.614, 8.862, 16.967], [6.669, 7.414, 24.66], [7.673, 1.852, 19.722], [9.266, 3.072, 19.918], [10.254, 5.665, 21.033], [4.846, 9.567, 20.578], [10.17, 5.975, 23.137], [3.166, 4.601, 24.61], [8.423, 3.311, 24.233], [4.566, 5.315, 18.57], [4.921, 8.562, 24.231], [6.671, 3.524, 19.987], [1.421, 7.092, 22.844], [4.918, 1.846, 22.84], [4.92, 7.094, 22.842], [3.168, 9.852, 24.593], [8.611, 10.373, 18.988], [8.727, 9.289, 20.647], [2.593, 3.189, 17.365], [2.573, 7.201, 18.154], [3.014, 8.507, 20.488], [0.036, 8.341, 20.488], [10.168, 7.414, 24.659], [3.17, 5.975, 23.137], [1.615, 1.382, 19.251], [1.656, 6.976, 20.018], [6.095, 0.78, 12.372], [8.998, 9.798, 16.064], [6.669, 5.978, 23.134], [3.541, 1.705, 18.492], [10.174, 2.161, 24.653], [4.557, 8.388, 16.314], [8.42, 8.565, 24.232], [4.792, 10.484, 18.787], [8.425, 4.57, 22.654], [1.424, 1.845, 22.835], [1.415, 9.817, 22.646], [1.315, 5.73, 16.112], [6.672, 9.857, 24.603], [2.938, 7.455, 13.952], [4.925, 9.818, 22.647], [10.175, 4.604, 24.611], [1.488, 10.097, 20.434], [3.17, 2.158, 24.66], [3.274, 0.482, 21.02], [6.633, 5.833, 21.02], [4.915, 4.568, 22.654], [4.919, 3.311, 24.235], [6.7, 8.714, 20.059], [6.67, 4.604, 24.605], [2.131, 5.522, 14.193], [2.963, 5.213, 17.382], [10.088, 5.643, 17.288], [3.003, 5.724, 20.928], [8.418, 7.094, 22.842], [10.172, 0.726, 23.127], [6.67, 2.164, 24.656], [1.42, 8.561, 24.231], [6.67, 0.728, 23.128], [3.172, 7.412, 24.663], [10.169, 9.855, 24.602], [8.421, 1.845, 22.84], [9.402, 7.281, 16.4], [1.311, 9.436, 18.496], [1.423, 3.31, 24.233], [1.42, 4.566, 22.652], [4.844, 7.064, 14.601], [3.602, 4.947, 12.726], [6.745, 9.357, 17.546], [0.571, 6.236, 13.295], [1.002, 8.866, 15.743], [8.727, 5.904, 18.742], [7.225, 1.627, 17.759], [1.101, 5.299, 18.736], [1.654, 3.548, 14.446], [3.794, 3.04, 19.961], [0.028, 0.755, 17.407], [7.919, 10.469, 13.514], [1.342, 8.548, 12.49], [9.948, 10.33, 12.074], [1.244, 3.523, 20.493], [4.858, 2.153, 16.736], [6.702, 0.653, 20.993], [8.825, 6.359, 12.448], [3.873, 5.438, 15.581], [3.077, 1.908, 15.268]]}, "structure_after_r2SCAN": {"cell_angstrom": [10.5, 10.5, 30.0], "elements": "O O Si O O O O O O Si Si O Si Si Si O O O Si O O O Si O O O Si Si O O Si O O O Si O Si O O Si O O O O O Si O Si O Si Si O O Si Si Si O O O O O Si O O O O Si Si O O O O Hf Hf O Hf O O Hf O Hf O O Hf Hf O Hf O Hf O O O O O O Hf O O O O O Hf O Hf O O Hf Hf O O Hf O O O O O O O O O Hf O O O O Hf O O Hf Hf Hf O O Hf O Hf Hf O O O O O Hf O Y O Ac O O O O O O O Ac Ac Ac O Ac O O Ac O Y", "tags": "10000100011111010100010000011110100100011101110110011100100100010010101011121212111122212122221111112211112121212221212212112212111122222222112211111111111111111111", "positions_angstrom": [[5.061, 4.525, 10.278], [2.27, 1.735, 8.528], [4.449, 5.534, 6.33], [8.019, 7.15, 5.337], [8.524, 3.012, 6.562], [8.693, 4.244, 11.137], [5.318, 6.712, 5.589], [0.569, 9.319, 8.778], [6.514, 10.289, 7.828], [2.896, 0.757, 9.688], [0.715, 2.448, 14.034], [5.927, 8.562, 9.935], [0.503, 1.119, 11.51], [10.094, 8.32, 15.293], [6.81, 8.898, 8.645], [9.642, 2.896, 13.965], [5.598, 1.404, 5.965], [8.338, 9.04, 9.273], [6.651, 0.181, 6.23], [6.735, 7.722, 7.535], [9.37, 0.597, 7.981], [4.398, 9.343, 11.901], [8.494, 4.187, 7.674], [1.124, 5.967, 8.453], [9.398, 8.479, 7.028], [2.342, 7.92, 7.306], [1.857, 1.486, 6.94], [9.848, 3.572, 10.29], [9.516, 3.985, 16.247], [1.044, 1.176, 14.963], [8.57, 3.721, 14.946], [7.057, 4.287, 8.375], [1.165, 2.187, 12.512], [2.818, 5.676, 6.236], [5.484, 4.293, 8.72], [3.947, 1.031, 13.275], [4.62, 2.615, 6.462], [8.17, 0.663, 5.793], [8.886, 5.684, 7.258], [5.629, 8.324, 11.509], [6.854, 8.238, 12.579], [5.054, 6.798, 11.677], [1.88, 10.378, 6.708], [0.44, 7.116, 10.774], [1.739, 0.375, 10.77], [1.251, 5.913, 10.07], [4.791, 5.529, 7.925], [4.74, 0.525, 11.985], [6.684, 0.095, 15.431], [1.972, 9.331, 7.941], [1.638, 6.504, 6.986], [10.05, 1.975, 10.558], [9.709, 8.218, 13.722], [4.152, 5.488, 11.237], [9.27, 1.555, 6.658], [6.573, 7.714, 5.915], [0.73, 4.443, 10.544], [0.367, 1.914, 6.381], [4.869, 4.063, 5.73], [7.412, 2.612, 15.256], [4.868, 2.918, 8.064], [9.285, 6.987, 6.376], [3.149, 9.836, 8.933], [7.953, 5.041, 14.27], [9.59, 3.572, 8.702], [6.321, 9.27, 5.443], [6.718, 1.498, 16.225], [9.541, 9.507, 8.284], [4.167, 1.181, 10.565], [3.066, 2.214, 6.143], [2.836, 6.058, 10.48], [0.346, 6.641, 5.985], [5.458, 4.211, 20.076], [8.86, 4.456, 20.152], [10.639, -0.097, 20.748], [3.683, 0.236, 22.835], [3.212, -0.097, 16.507], [8.932, 9.327, 22.356], [3.109, 8.319, 16.443], [7.181, 6.922, 24.369], [8.189, 1.367, 19.446], [9.768, 2.623, 19.556], [10.685, 5.112, 20.795], [5.434, 9.148, 20.294], [10.682, 5.483, 22.846], [3.678, 4.109, 24.32], [8.936, 2.819, 23.942], [5.091, 4.798, 18.265], [5.434, 8.07, 23.94], [7.167, 3.028, 19.782], [1.934, 6.599, 22.554], [5.431, 1.354, 22.549], [5.433, 6.602, 22.551], [3.68, 9.36, 24.303], [9.116, 9.929, 18.726], [9.266, 8.8, 20.342], [2.905, 2.782, 17.275], [3.325, 6.817, 17.849], [3.617, 8.08, 20.254], [0.578, 7.852, 20.192], [10.681, 6.922, 24.369], [3.683, 5.482, 22.846], [2.096, 0.874, 19.012], [2.301, 6.66, 19.644], [6.324, 0.606, 12.026], [9.223, 9.595, 15.82], [7.182, 5.486, 22.843], [4.023, 1.204, 18.321], [10.686, 1.669, 24.362], [5.146, 7.926, 16.015], [8.933, 8.073, 23.941], [5.322, 10.07, 18.513], [8.938, 4.078, 22.363], [1.937, 1.353, 22.544], [1.928, 9.325, 22.356], [1.698, 5.749, 16.053], [7.185, 9.365, 24.312], [3.216, 7.378, 14.283], [5.438, 9.326, 22.357], [10.687, 4.111, 24.32], [2.022, 9.632, 20.149], [3.683, 1.666, 24.369], [3.805, 0.044, 20.721], [7.118, 5.362, 20.749], [5.428, 4.075, 22.363], [5.432, 2.818, 23.944], [7.225, 8.25, 19.785], [7.183, 4.112, 24.314], [2.338, 5.407, 14.168], [3.425, 4.796, 17.195], [10.433, 5.475, 17.118], [3.54, 5.285, 20.615], [8.931, 6.602, 22.552], [10.684, 0.234, 22.836], [7.182, 1.672, 24.365], [1.933, 8.069, 23.94], [7.182, 0.236, 22.837], [3.685, 6.919, 24.372], [10.682, 9.363, 24.311], [8.934, 1.353, 22.549], [9.617, 7.082, 16.228], [1.902, 8.848, 18.23], [1.935, 2.818, 23.942], [1.933, 4.074, 22.361], [5.244, 6.578, 14.335], [3.802, 4.944, 12.706], [7.188, 8.866, 17.23], [0.847, 6.147, 13.211], [1.181, 8.68, 15.48], [9.16, 5.624, 18.61], [7.643, 1.255, 17.543], [1.574, 5.035, 18.476], [1.85, 3.478, 14.544], [4.302, 2.572, 19.726], [0.572, 0.245, 17.145], [8.073, 10.382, 13.393], [1.543, 8.508, 12.572], [10.288, 10.413, 12.275], [1.731, 3.144, 20.138], [5.212, 1.898, 16.654], [7.179, 0.178, 20.723], [9.009, 6.201, 12.351], [4.201, 4.986, 15.371], [3.381, 1.734, 15.196]]}, "run_times": ["melt and quench of 2 cells with the learned potential PET-MAD, 64 runs (164 atoms): 2,298 to 8,428 s each on 4 vCPUs (AMD EPYC, Intel Xeon).", "r²SCAN relaxation, 128 runs (164 atoms): 363 to 3,059 s each on 16 vCPUs (AMD EPYC, Intel Xeon).", "HSE06 single point, 4 runs (164 atoms): 1,008 to 1,417 s each on 16 vCPUs (AMD EPYC, Intel Xeon)."]}